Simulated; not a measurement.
{"material": "amorphous SiO₂/largely crystalline HfO₂ with an oxide layer of 50% Dy and 50% La, at 3.6×10¹⁴ cations/cm²", "family": "thinner and thicker dipole layers between amorphous silica and largely crystalline hafnia", "design": {"dopant": "La", "codopant": "Dy", "share": 50, "cations": 4}, "added_cations_1e14_per_cm2": {"Dy": 1.81, "La": 1.81}, "method": "Learned potentials made this structure. NEP89 quenched the two films, and PET-MAD relaxed them, and then, with every mass set to 25 u, melted the middle of the stack at 5000 K, held it at 3200 K for 4.5 ps, cooled it to 1400 K in 9 ps and then to 100 K, and relaxed it. r²SCAN in our DFT code at 500 eV (PAW, Γ point, dipole correction) then relaxed it for up to 12 steps, towards 0.12 eV/Å. Atoms tagged 0 stayed where the potentials put them, and those tagged 2 moved as one body. The undoped stacks' and crystalline oxides' values were calculated beforehand in our DFT code, with the same PAW files. A threshold shift is the vacuum step of a blank, which is the same stack with a layer of HfO₂, less this stack's. The learned potential is poor for open 4f shells, so it melted Y in place of Dy, and only the DFT relaxation tells the two apart. There Dy is trivalent, with its 4f electrons held in the core, so their levels are left out of the gap. The blank's layer has as many cations as this one. What HSE06 adds to the blank is taken from a blank with eight. No cell was tested for whether bonds still join the silica to the hafnia.", "check_against_measurements": "At this dose the method failed its check. With La, Al and Y, mean shifts from the blank were 0.165 V off, where predicting no shift gives 0.166, though the three came out in the measured order. From the stack with no layer, which wasn't the check's zero, they were 0.05 V off. The measured values were interpolated or scaled from other doses, and the other elements and quantities are unchecked at this one. Measured with Dy alone, in other stacks: about −0.25 V from a 1 nm cap, of which an unknown share reached the interface (Van Elshocht et al., Journal of Vacuum Science and Technology B 27, 209, 2009). Measured with La alone, in other stacks: −55 mV for each 10¹⁴/cm² (Suarez-Segovia et al., IEEE Electron Device Letters), and −0.35 V from a cap of unknown dose (Sato et al., VLSI Symposium 2008).", "limits": "There is no silicon channel, gate metal or fixed charge, and the layer was put at the interface by hand. The potentials have no explicit long-range electrostatics. PET-MAD's energies favour large dipoles more than r²SCAN's do, so it probably exaggerates differences between layers. The slab's free faces can set its gap. The melt's height is fixed by an assumed volume for each oxide, which the added thickness mostly repeats.", "note": "This is one small glass. Its step scatters from glass to glass by 0.6 to 1.2 V, depending on the layer, so only the mean of many is a prediction. A state's shares are as our DFT code divides it among the atoms, and another division would give other shares.", "caution": "Some of these results are doubtful; see the notes after them.", "zero_of_the_shifts": "The blank only adds HfO₂ to HfO₂, which should shift nothing, yet its vacuum step lies 0.21 ± 0.05 V from that of the stack with no layer, for an unknown cause. So the zero of these shifts is unsure by about that much, and those from the blank were mostly more negative than the measured ones.", "threshold_shift_of_all_cells_V": {"mean": -0.312, "standard_error": 0.072, "cells": 128, "mean_from_the_stack_with_no_layer": -0.099}, "r2SCAN": {"vacuum_step_hafnia_less_silica_eV": -2.285, "slab_gap_eV": 3.552, "highest_filled_state_shares": {"Si": 0.04, "O": 0.95, "Hf": 0.0, "Dy": 0.01, "La": 0.0}, "lowest_empty_state_shares": {"Si": 0.0, "O": 0.38, "Hf": 0.59, "Dy": 0.0, "La": 0.03}, "threshold_shift_V": 0.841, "largest_force_left_eV_per_angstrom": 0.102, "dopants": {"Dy": {"effective_coordination_number": 5.21, "oxygen_bond_angstrom": 2.243, "share_of_its_oxygens_on_Si": 0.45, "share_of_its_oxygens_on_Hf": 0.64}, "La": {"effective_coordination_number": 5.06, "oxygen_bond_angstrom": 2.445, "share_of_its_oxygens_on_Si": 0.25, "share_of_its_oxygens_on_Hf": 0.83}}, "Si_O_Si_bridges": 40, "oxygens_on_one_Si": 16, "O_O_bonds": 0}, "structure_from_the_learned_potentials": {"cell_angstrom": [10.5, 10.5, 28.0], "elements": "Si O O O O O O Si O Si O O Si O Si Si O O O O O O O Si O Si Si Si O Si O O Si O Si O O O Si Si O O O O O O Si Si O O O O O O Si Si O O O O O Si Si O O O O Si O Si O Si Hf O O Hf O O Hf Hf Hf O O Hf O O Hf O O O O O O Hf Hf O O Hf O O O O O O O O Hf O O Hf O O Hf Hf O O Hf O O O O O O Hf O Hf O O O Hf O O O Hf Hf Hf Hf O O O O O Hf Hf Dy O Dy O La La O O O O", "tags": "1110101010101110100110010101011000111110100101100001110011010011010000012111122211122211212122121112111211122212212212112221211112122121212122221111111111", "positions_angstrom": [[5.256, 3.938, 17.413], [3.376, 9.657, 10.763], [4.783, 7.179, 15.117], [4.388, 4.452, 6.186], [2.865, 2.719, 13.67], [7.135, 4.186, 6.118], [0.141, 2.636, 12.97], [8.097, 5.47, 6.494], [5.222, 3.225, 14.513], [2.338, 1.19, 5.93], [6.408, 1.467, 9.921], [5.652, 2.505, 7.563], [5.686, 7.435, 9.755], [6.871, 6.365, 10.095], [6.589, 3.703, 13.666], [0.326, 8.301, 8.555], [8.342, 8.689, 11.906], [5.387, 7.601, 8.163], [7.51, 8.94, 7.096], [6.866, 0.293, 12.208], [3.318, 1.971, 16.081], [2.685, 3.723, 7.898], [7.8, 0.941, 7.687], [1.534, 1.833, 13.158], [9.202, 10.196, 5.541], [6.09, 1.525, 11.514], [0.176, 9.542, 5.872], [1.49, 8.079, 12.843], [9.549, 5.746, 5.793], [3.274, 0.753, 10.934], [0.325, 9.064, 12.326], [5.148, 8.707, 5.901], [6.307, 1.23, 8.335], [0.181, 9.492, 7.487], [2.882, 8.153, 10.35], [6.002, 2.499, 17.114], [9.852, 8.432, 9.824], [4.159, 7.164, 10.229], [7.395, 5.021, 9.27], [5.132, 10.328, 6.158], [6.506, 5.326, 13.643], [1.743, 5.409, 5.958], [5.978, 4.854, 8.399], [1.313, 0.795, 14.379], [0.517, 6.892, 7.765], [3.382, 1.637, 9.592], [4.079, 2.039, 14.642], [0.481, 6.482, 6.191], [0.49, 7.967, 5.405], [2.345, 2.781, 5.472], [3.814, 0.568, 5.612], [6.108, 8.782, 10.596], [1.872, 8.415, 9.138], [6.5, 2.915, 12.233], [2.765, 4.144, 6.328], [6.256, 7.944, 6.833], [8.118, 3.909, 10.168], [2.087, 7.361, 11.528], [8.501, 5.274, 8.069], [4.526, 1.293, 11.79], [6.557, 0.323, 5.495], [7.849, 10.387, 6.426], [6.821, 9.179, 12.001], [9.519, 0.387, 10.865], [1.267, 0.123, 5.3], [0.952, 2.65, 9.52], [5.297, 0.058, 7.783], [2.272, 2.344, 8.643], [1.971, 1.234, 7.513], [5.749, 4.013, 7.009], [7.004, 6.656, 6.214], [9.655, 9.337, 11.197], [9.873, 2.151, 22.264], [4.64, 0.564, 14.389], [1.984, 4.232, 18.916], [8.077, 5.493, 17.967], [8.085, 6.049, 16.0], [3.476, 3.9, 22.691], [2.033, 7.399, 21.169], [4.624, 5.648, 22.257], [8.721, 9.51, 15.824], [1.938, 1.109, 11.78], [1.302, 9.97, 18.252], [9.872, 5.65, 22.273], [5.873, 5.649, 20.672], [5.915, 0.398, 22.639], [6.804, 6.979, 14.745], [7.79, 3.833, 19.106], [8.724, 7.402, 22.7], [8.661, 8.026, 14.55], [8.727, 0.407, 22.699], [6.84, 8.851, 16.308], [8.725, 3.899, 22.695], [4.622, 9.146, 22.263], [2.608, 2.69, 17.827], [0.623, 9.144, 20.688], [4.511, 3.396, 18.794], [4.299, 9.09, 14.613], [6.142, 5.233, 17.406], [0.666, 3.902, 22.638], [9.427, 0.906, 15.751], [1.123, 6.912, 13.889], [7.189, 0.538, 19.071], [3.151, 9.147, 20.875], [9.863, 6.695, 17.899], [8.81, 9.492, 17.933], [9.748, 2.984, 15.142], [8.403, 2.152, 20.876], [0.667, 0.4, 22.638], [7.289, 7.401, 21.166], [5.113, 10.071, 18.02], [3.475, 7.398, 22.69], [9.874, 9.15, 22.275], [2.932, 5.988, 18.162], [8.402, 9.153, 20.888], [3.147, 5.649, 20.874], [1.237, 0.146, 16.215], [0.63, 2.149, 20.682], [0.859, 1.923, 17.193], [3.289, 0.982, 18.732], [0.621, 5.653, 20.686], [3.154, 2.148, 20.881], [5.916, 3.905, 22.638], [5.364, 1.492, 18.734], [3.476, 0.397, 22.694], [3.289, 9.233, 18.263], [0.127, 8.868, 16.267], [9.163, 3.748, 16.918], [1.866, 7.561, 19.026], [7.29, 0.402, 21.171], [1.98, 6.36, 16.534], [8.401, 5.652, 20.885], [5.915, 7.395, 22.634], [6.802, 9.029, 18.329], [7.286, 3.902, 21.166], [10.491, 8.457, 18.565], [4.622, 2.149, 22.27], [7.383, 7.261, 18.999], [5.876, 2.155, 20.687], [3.776, 4.442, 16.769], [0.666, 7.401, 22.647], [5.876, 9.145, 20.681], [2.038, 3.898, 21.165], [2.039, 0.398, 21.167], [10.287, 6.529, 15.626], [2.754, 8.878, 13.518], [9.753, 2.492, 10.715], [3.013, 9.517, 16.276], [2.828, 5.333, 14.653], [9.184, 2.098, 18.46], [4.276, 7.496, 18.246], [8.014, 3.282, 14.309], [6.083, 8.565, 13.349], [0.589, 4.459, 15.05]]}, "structure_after_r2SCAN": {"cell_angstrom": [10.5, 10.5, 28.0], "elements": "Si O O O O O O Si O Si O O Si O Si Si O O O O O O O Si O Si Si Si O Si O O Si O Si O O O Si Si O O O O O O Si Si O O O O O O Si Si O O O O O Si Si O O O O Si O Si O Si Hf O O Hf O O Hf Hf Hf O O Hf O O Hf O O O O O O Hf Hf O O Hf O O O O O O O O Hf O O Hf O O Hf Hf O O Hf O O O O O O Hf O Hf O O O Hf O O O Hf Hf Hf Hf O O O O O Hf Hf Dy O Dy O La La O O O O", "tags": "1110101010101110100110010101011000111110100101100001110011010011010000012111122211122211212122121112111211122212212212112221211112122121212122221111111111", "positions_angstrom": [[4.992, 3.903, 17.296], [3.348, 9.617, 10.776], [4.572, 7.098, 15.012], [4.388, 4.452, 6.186], [2.708, 2.641, 13.635], [7.135, 4.186, 6.118], [0.014, 2.532, 12.938], [8.097, 5.47, 6.494], [5.061, 3.174, 14.436], [2.338, 1.19, 5.93], [6.38, 1.428, 9.924], [5.652, 2.505, 7.563], [5.663, 7.42, 9.748], [6.862, 6.367, 10.096], [6.429, 3.659, 13.607], [0.326, 8.301, 8.555], [8.264, 8.689, 11.878], [5.387, 7.601, 8.163], [7.51, 8.94, 7.096], [6.783, 0.273, 12.234], [3.173, 1.923, 16.041], [2.685, 3.723, 7.898], [7.8, 0.941, 7.687], [1.41, 1.728, 13.103], [9.202, 10.196, 5.541], [6.013, 1.487, 11.498], [0.176, 9.542, 5.872], [1.376, 8.05, 12.771], [9.549, 5.746, 5.793], [3.222, 0.713, 10.912], [0.246, 9.071, 12.265], [5.148, 8.707, 5.901], [6.307, 1.23, 8.335], [0.181, 9.492, 7.487], [2.861, 8.118, 10.339], [5.767, 2.476, 16.992], [9.816, 8.409, 9.798], [4.138, 7.127, 10.232], [7.39, 5.024, 9.266], [5.132, 10.328, 6.158], [6.313, 5.271, 13.541], [1.743, 5.409, 5.958], [5.978, 4.854, 8.399], [1.212, 0.66, 14.296], [0.517, 6.892, 7.765], [3.369, 1.616, 9.588], [3.933, 1.983, 14.598], [0.481, 6.482, 6.191], [0.49, 7.967, 5.405], [2.345, 2.781, 5.472], [3.814, 0.568, 5.612], [6.054, 8.791, 10.56], [1.866, 8.424, 9.128], [6.396, 2.899, 12.174], [2.765, 4.144, 6.328], [6.256, 7.944, 6.833], [8.085, 3.893, 10.159], [2.021, 7.32, 11.488], [8.501, 5.274, 8.069], [4.453, 1.253, 11.799], [6.557, 0.323, 5.495], [7.849, 10.387, 6.426], [6.737, 9.165, 11.98], [9.428, 0.375, 10.802], [1.267, 0.123, 5.3], [0.944, 2.647, 9.51], [5.297, 0.058, 7.783], [2.272, 2.344, 8.643], [1.971, 1.234, 7.513], [5.749, 4.013, 7.009], [7.004, 6.656, 6.214], [9.568, 9.33, 11.143], [9.499, 2.084, 22.141], [4.519, 0.508, 14.394], [1.68, 4.159, 18.808], [7.816, 5.422, 17.841], [7.855, 5.955, 15.883], [3.101, 3.833, 22.567], [1.659, 7.332, 21.046], [4.25, 5.581, 22.133], [8.474, 9.459, 15.686], [1.853, 1.055, 11.715], [1.034, 9.936, 18.189], [9.497, 5.584, 22.149], [5.499, 5.582, 20.548], [5.541, 0.331, 22.515], [6.588, 6.908, 14.64], [7.479, 3.773, 18.99], [8.35, 7.335, 22.576], [8.468, 7.941, 14.476], [8.353, 0.34, 22.575], [6.572, 8.803, 16.164], [8.35, 3.832, 22.571], [4.248, 9.079, 22.139], [2.344, 2.632, 17.723], [0.249, 9.077, 20.564], [4.249, 3.346, 18.671], [4.14, 9.045, 14.615], [5.877, 5.2, 17.281], [0.292, 3.835, 22.514], [9.262, 0.816, 15.593], [0.925, 6.893, 13.796], [6.887, 0.481, 18.954], [2.777, 9.08, 20.752], [9.577, 6.639, 17.785], [8.529, 9.471, 17.8], [9.584, 2.92, 15.069], [8.028, 2.085, 20.752], [0.293, 0.334, 22.514], [6.914, 7.334, 21.042], [4.842, 9.992, 17.89], [3.101, 7.332, 22.566], [9.5, 9.083, 22.151], [2.634, 5.924, 18.065], [8.028, 9.086, 20.764], [2.773, 5.582, 20.75], [0.982, 0.056, 16.125], [0.256, 2.083, 20.558], [0.614, 1.879, 17.031], [3.031, 0.924, 18.629], [0.247, 5.586, 20.562], [2.78, 2.081, 20.757], [5.542, 3.838, 22.514], [5.088, 1.431, 18.566], [3.102, 0.33, 22.57], [3.018, 9.177, 18.203], [-0.13, 8.79, 16.205], [8.953, 3.692, 16.852], [1.538, 7.487, 18.917], [6.915, 0.335, 21.047], [1.718, 6.322, 16.426], [8.026, 5.585, 20.761], [5.541, 7.328, 22.51], [6.544, 8.971, 18.185], [6.912, 3.835, 21.042], [10.203, 8.403, 18.42], [4.248, 2.082, 22.146], [7.086, 7.208, 18.873], [5.502, 2.088, 20.563], [3.506, 4.411, 16.669], [0.291, 7.334, 22.524], [5.502, 9.078, 20.557], [1.663, 3.832, 21.041], [1.664, 0.331, 21.043], [10.054, 6.47, 15.515], [2.634, 8.82, 13.483], [9.717, 2.474, 10.664], [2.762, 9.436, 16.21], [2.616, 5.318, 14.534], [8.905, 2.055, 18.377], [3.968, 7.426, 18.166], [7.842, 3.243, 14.279], [5.952, 8.523, 13.289], [0.37, 4.424, 14.948]]}, "notes_on_the_results": {"known_limit": "Where our DFT code holds a lanthanide's 4f shell in the core, it uses pslibrary's PAW files with an added f projector. That projector was set by agreement with VASP, so a repeat in VASP isn't wholly independent. "}, "run_times": ["melt and quench of 2 cells with the learned potential PET-MAD, 64 runs (154 atoms): 1,974 to 5,751 s each on 4 vCPUs (AMD EPYC, Intel Xeon).", "r²SCAN relaxation in our DFT code, 128 runs (154 atoms): 101 to 719 s each on 16 vCPUs (AMD EPYC, Intel Xeon).", "HSE06 single point in our DFT code, 4 runs (154 atoms): 476 to 935 s each on 16 vCPUs (AMD EPYC, Intel Xeon)."]}